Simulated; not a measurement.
{"title": "On LaCl₃(10-10), one La atom takes 1 CF₃COO in exchange for the surface's halide", "sort": "ligand exchange", "process": "A model of a step in thermal atomic layer etching. Materials and reagents are varied systematically, so this pair needn't be a known or workable etch.", "surface": "LaCl₃(10-10). The reacting atom is one of the top La atoms, chosen for its low coordination. It starts with 8 Cl as neighbours, of which no Cl is terminal.", "notation": "Each energy is that of its equation's right side less the left, so it's negative where energy is released. What isn't in square brackets is a gas.", "series": [{"series": "On chlorides, heavier halides and chlorinated surfaces, a metal atom takes 1 CF₃COO in exchange for the surface's halide", "what_changes": "the surface", "here": "LaCl₃(10-10)"}, {"series": "On LaCl₃(10-10), one La atom takes 1 of an anionic ligand in exchange for the surface's halide", "what_changes": "the ligand", "here": "CF₃COO"}, {"series": "On LaCl₃(10-10), one La atom takes one CF₃COO after another", "what_changes": "their number", "here": 1}], "method": {"slab": "The slab was cut from the crystal, at r²SCAN+rVV10's lattice, as a stoichiometric and nonpolar one whose ending the learned potential PET-MAD chose. Both its sides were relaxed in r²SCAN+rVV10 before its lowest atoms were held. For this record DFT relaxed all but the 24 held atoms of the slab's 96 (La₂₄Cl₇₂), in a periodic cell of 14.92 by 15.09 Å at 60° (1.96 nm²) that is 32.5 Å high.", "dft": "Plane-wave PAW DFT in our DFT code, with a cutoff of 570 eV (around which the plane waves fade out), the Γ point alone, Gaussian smearing of 0.02 eV and a dipole correction. Each gas is one molecule in a box, at the same cutoff. Structures were converged on r²SCAN+rVV10's own forces, to 0.03 eV/Å unless a doubt says otherwise, by our optimiser, in which a learned potential only chooses the next point. Each energy is then a single point with a search for lower electronic states, magnetic ones included. The values in HSE06-D3(BJ), rev-vdW-DF2, RPBE and ωB97M-V are such single points on r²SCAN+rVV10's structures, and not those methods' own minima or saddles. RPBE has no dispersion term, so can put a state that dispersion binds, as it does a large adsorbed molecule, far too high.", "search": "Each changed surface was searched with the potential PET-MAD-S 1.6, learned from r²SCAN without spin, with D3(BJ) added, in 144 to 480 relaxations from random starts, short hot dynamics, ligands placed anew and hops of anions. Only forms in which every ligand is whole and bonded to the reacting atom, and no other metal atom has moved by over 1.6 Å, were counted. Those counts include a deeper search, from new starts and with more moves of anions, for the surface without its La atom and 3 Cl. The vacancy was also searched without the limit on moves, which gained 0.1 eV at most. Molecules' shapes and spins were searched with the learned potential OrbMol-v2. DFT relaxed the lowest one or few of each, and its own lowest is given. A lower form may exist.", "crystal": "The bulk crystal is LaCl₃ in the space group P6_3/m, relaxed in r²SCAN+rVV10, with a 4×4×5 mesh of k-points."}, "known_errors": ["This sort missed our check against the temperatures at which chlorosilanes and TiCl₄ begin to etch fluoride powders, which tests only an order. Over 17 cases, the energy of an atom's whole removal from one flat face in r²SCAN+rVV10 put 28 of 38 like pairs (74%) in the measured order, where the mark was 75% and chance gives 50%. Those cases rest on seven slabs, and no other ligand or sort of surface was tested.", "A search with twice the effort and another seed led DFT to a form of one of the changed surfaces over 0.1 eV lower in 11 of 46 repeated cases (by up to 1.33 eV). Those repeats were made without any deeper search. On halides, slabs with 1.5 to 2.1 times the atoms changed 12 cases' energies by 0.076 eV on average (2.1% of their mean size), and by at most 0.22. VASP, on the same structures and where it found the same total moments, changed 26 cases' energies by 0.035 eV on average (1.3% of their mean size), and by at most 0.18. A finer k-mesh changed 24 cases' energies by 0.007 eV on average (0.2% of their mean size), and by at most 0.08.", "With two or more ligands on the atom, one search alone can miss a far lower form. ", "Molecules and crystals passed our check of the changes between like cases, against measured or tabulated enthalpies, which include the vibrations that these energies lack. r²SCAN+rVV10's mean errors, with their shares of the enthalpies' mean size, were 0.17 eV (5%) for 19 sublimations of halides, 0.10 eV (9%) for 13 gaseous dimers and adducts, 0.31 eV (33%) for 9 gas reactions that each exchange two to four F for Cl (half of it from InF₃ alone) and 0.33 eV (35%) for 4 reactions that form gaseous acetylacetonates. In the first two groups its values mostly lie above the enthalpies. On r²SCAN+rVV10's structures the four shares were 4, 8, 50 and 52% in HSE06-D3(BJ); 11, 10, 39 and 46% in rev-vdW-DF2; 43, 42, 41 and 53% in RPBE; 4, 5, 35 and 24% in ωB97M-V.", "Energies are electronic ones, extrapolated to no smearing, with no zero-point, thermal or entropy terms and no spin–orbit coupling. They hold for this slab and coverage, and the slab's size wasn't varied for this case.", "These are differences between minima. No barrier was calculated, nor any decomposition of the ligands, and each gas is the one written molecule, though some would condense or form larger ones."], "values": [{"quantity": "energy to take up the last ligand from its acid", "definition": "[the starting surface] + CF₃COOH → [the surface with 1 CF₃COO on its La atom and 1 Cl fewer] + HCl", "eV": {"r²SCAN+rVV10": -0.38, "HSE06-D3(BJ)": -0.34, "rev-vdW-DF2": -0.36, "RPBE": -0.15, "ωB97M-V": -0.39}, "agreement": "The 4 methods with dispersion agree on the sign, and span 0.05 eV, or 13% of r²SCAN+rVV10's value. RPBE, without dispersion, has the same sign as r²SCAN+rVV10."}, {"quantity": "energy for the atom to leave with its ligands", "definition": "[the surface with 1 CF₃COO on its La atom and 1 Cl fewer] → [the surface without its La atom and 3 Cl] + LaCl₂(CF₃COO)", "eV": {"r²SCAN+rVV10": 5.06, "HSE06-D3(BJ)": 5.22, "rev-vdW-DF2": 4.6, "RPBE": 2.21, "ωB97M-V": 5.53}, "agreement": "The 4 methods with dispersion agree on the sign, and span 0.93 eV, or 18% of r²SCAN+rVV10's value. RPBE, without dispersion, has the same sign as r²SCAN+rVV10."}, {"quantity": "energy for the atom to leave as its plain halide", "definition": "[the starting surface] → [the surface without its La atom and 3 Cl] + LaCl₃", "eV": {"r²SCAN+rVV10": 4.93, "HSE06-D3(BJ)": 5.1, "rev-vdW-DF2": 4.51, "RPBE": 2.21, "ωB97M-V": 5.44}, "agreement": "The 4 methods with dispersion agree on the sign, and span 0.93 eV, or 19% of r²SCAN+rVV10's value. RPBE, without dispersion, has the same sign as r²SCAN+rVV10."}, {"quantity": "energy of the whole removal from this site", "definition": "[the starting surface] + CF₃COOH → [the surface without its La atom and 3 Cl] + LaCl₂(CF₃COO) + HCl", "eV": {"r²SCAN+rVV10": 4.68, "HSE06-D3(BJ)": 4.88, "rev-vdW-DF2": 4.24, "RPBE": 2.06, "ωB97M-V": 5.14}, "agreement": "The 4 methods with dispersion agree on the sign, and span 0.90 eV, or 19% of r²SCAN+rVV10's value. RPBE, without dispersion, has the same sign as r²SCAN+rVV10."}, {"quantity": "energy of the whole removal from the bulk crystal", "definition": "[one La atom's share of the bulk crystal] + CF₃COOH → LaCl₂(CF₃COO) + HCl", "eV": {"r²SCAN+rVV10": 3.24, "HSE06-D3(BJ)": 3.43, "rev-vdW-DF2": 2.92, "RPBE": 1.34, "ωB97M-V": 3.5}, "agreement": "The 4 methods with dispersion agree on the sign, and span 0.58 eV, or 18% of r²SCAN+rVV10's value. RPBE, without dispersion, has the same sign as r²SCAN+rVV10."}], "states": {"about": "All of these are r²SCAN+rVV10's, unless a key names another method. An atom's number is its place in the cell, and a bonded neighbour is any atom within about 1.3 times the sum of the covalent radii. A slab's gap and edges are those of the whole thin slab at its k-points, surface states and underside included, so they aren't the material's own. Where a molecule has no bound empty level, its LUMO is a state of its box. The dipole is the whole cell's, and is positive where its positive end is on top. Numbers differ from state to state. Positions are those of the reacting atom, its ligands and their bonded neighbours, or of the atoms around a vacancy, with the vacuum along +z.", "each": [{"state": "the starting surface", "formula": "La₂₄Cl₇₂", "bonded_neighbours_Å": {"La22": "8 Cl at 2.87 to 3.00"}, "bonds_that_tie_it_to_the_surface_Å": {"La22": [2.87, 2.87, 2.89, 2.93, 2.95, 2.95, 3.0, 3.0]}, "bader_charges_e": {"La22": 2.14}, "gap_eV": {"r²SCAN+rVV10": 4.34, "HSE06-D3(BJ)": 5.71}, "band_edges_from_the_vacuum_eV": {"r²SCAN+rVV10": {"highest_filled": -8.01, "lowest_empty": -3.68}, "HSE06-D3(BJ)": {"highest_filled": -8.57, "lowest_empty": -2.87}}, "dipole_e_Å": -0.01, "positions_Å": "La22 11.19 1.09 16.20; Cl56 10.42 -1.09 14.37; Cl57 13.23 -1.09 16.48; Cl65 12.98 1.09 13.88; Cl75 10.42 3.28 14.37; Cl76 13.23 3.28 16.48; Cl77 8.31 1.09 15.90; Cl85 10.32 -1.09 17.85; Cl89 10.31 3.28 17.85"}, {"state": "the surface with 1 CF₃COO on its La atom and 1 Cl fewer", "formula": "La₂₄C₂O₂Cl₇₁F₃", "other_starts_relaxed_by_dft_lie_higher_by_eV": [0.09, 0.16, 0.16], "bonded_neighbours_Å": {"La22": "O96 2.37, Cl88 2.89, Cl77 2.91, Cl75 2.92, Cl76 2.93, Cl65 2.93, Cl56 2.97, Cl57 3.03"}, "bonds_that_tie_it_to_the_surface_Å": {"La22": [2.89, 2.91, 2.92, 2.93, 2.93, 2.97, 3.03]}, "ligands'_bonds_to_metal_atoms_Å": ["CF₃COO: O96–La22 2.37, O102–La14 2.37"], "rise_from_its_starting_place_Å": 0.01, "bader_charges_e": {"La22": 2.18, "O96": -1.27, "O102": -1.27, "sum over the ligands": -0.76}, "gap_eV": {"r²SCAN+rVV10": 4.35, "HSE06-D3(BJ)": 5.66}, "band_edges_from_the_vacuum_eV": {"r²SCAN+rVV10": {"highest_filled": -8.09, "lowest_empty": -3.74}, "HSE06-D3(BJ)": {"highest_filled": -8.66, "lowest_empty": -3.0}}, "dipole_e_Å": -0.08, "positions_Å": "La14 11.20 -3.44 16.22; La22 11.20 1.25 16.22; Cl56 10.37 -1.09 14.60; Cl57 13.09 -1.09 16.55; Cl65 12.96 1.10 13.87; Cl75 10.42 3.34 14.34; Cl76 13.24 3.34 16.47; Cl77 8.30 1.14 15.93; Cl88 10.31 3.46 17.85; O96 10.49 0.03 18.11; C97 10.29 -1.09 18.63; C98 9.70 -1.12 20.06; F99 10.35 -2.00 20.83; F100 9.74 0.07 20.64; F101 8.41 -1.50 19.98; O102 10.49 -2.21 18.11"}, {"state": "CF₃COOH", "formula": "C₂HO₂F₃", "bonded_neighbours_Å": {"H1": "O2 0.97"}, "bader_charges_e": {"H1": 0.61, "O8": -1.18}}, {"state": "HCl", "formula": "HCl", "bonded_neighbours_Å": {"H1": "Cl2 1.28"}, "bader_charges_e": {"H1": 0.29, "Cl2": -0.29}}, {"state": "the surface without its La atom and 3 Cl", "formula": "La₂₃Cl₆₉", "other_starts_relaxed_by_dft_lie_higher_by_eV": [0.01, 0.19, 0.56], "bonded_neighbours_Å": {"Cl55": "La13 2.77, La14 2.88", "Cl73": "La21 2.77, La20 2.88", "Cl63": "La17 2.80, La16 2.80", "Cl85": "La20 2.76, La16 2.98", "Cl81": "La14 2.76, La17 2.98", "La14": "Cl81 2.76, Cl54 2.85, Cl55 2.88, Cl59 2.89, Cl82 2.90, Cl56 2.90, Cl76 2.94", "La20": "Cl85 2.76, Cl61 2.85, Cl73 2.88, Cl84 2.89, Cl68 2.89, Cl70 2.90, Cl69 2.93", "La16": "9 Cl at 2.80 to 3.09"}, "gap_eV": {"r²SCAN+rVV10": 4.16, "HSE06-D3(BJ)": 5.48}, "dipole_e_Å": 0.16, "positions_Å": "La14 18.58 9.74 15.98; La16 22.20 16.32 14.21; La20 18.58 18.67 15.98; Cl55 17.50 12.23 15.02; Cl63 20.38 14.20 14.05; Cl73 17.50 16.18 15.02; Cl81 20.50 11.62 16.61; Cl85 20.50 16.79 16.61"}, {"state": "LaCl₂(CF₃COO)", "formula": "LaC₂O₂Cl₂F₃", "bonded_neighbours_Å": {"La1": "O4 2.44, O10 2.44, Cl2 2.58, Cl3 2.58, C5 2.77"}, "bader_charges_e": {"La1": 2.14, "Cl2": -0.69, "Cl3": -0.69, "O4": -1.23, "O10": -1.23}, "homo_lumo_gap_eV": {"r²SCAN+rVV10": 4.94, "HSE06-D3(BJ)": 5.97}, "positions_Å": "La1 8.77 7.24 8.17; Cl2 10.59 6.61 6.45; Cl3 6.37 6.36 7.87; O4 9.01 9.40 9.28; C5 9.40 8.84 10.34; C6 9.73 9.77 11.54; F7 8.63 10.44 11.90; F8 10.67 10.65 11.18; F9 10.18 9.07 12.58; O10 9.52 7.60 10.47"}, {"state": "LaCl₃", "formula": "LaCl₃", "bonded_neighbours_Å": {"La1": "Cl3 2.58, Cl4 2.58, Cl2 2.58"}, "bader_charges_e": {"La1": 2.07, "Cl4": -0.69}}]}, "run_times": ["r²SCAN+rVV10 relaxation in our DFT code, with the learned potential PET-MAD choosing the steps, 13 runs (92 to 102 atoms): 38 to 197 s each on 16 vCPUs (AMD EPYC, Intel Xeon).", "r²SCAN+rVV10 single point in our DFT code, with a search for lower electronic states, 13 runs (92 to 102 atoms): 76 to 294 s each on 16 vCPUs (AMD EPYC, Intel Xeon).", "search for low forms with the learned potential PET-MAD and D3(BJ), 5 runs (92 to 102 atoms): 737 to 2,035 s each on 16 vCPUs (AMD EPYC, Intel Xeon).", "search for low forms with the learned potential PET-MAD and D3(BJ) (96 atoms): 1,406 s on 32 vCPUs (AMD EPYC).", "rev-vdW-DF2 single point in our DFT code, with a search for lower electronic states, 4 runs (92 to 102 atoms): 58 to 515 s each on 16 vCPUs (AMD EPYC, Intel Xeon).", "RPBE single point in our DFT code, with a search for lower electronic states, 4 runs (92 to 102 atoms): 40 to 81 s each on 16 vCPUs (AMD EPYC, Intel Xeon).", "HSE06-D3(BJ) single point in our DFT code, with a search for lower electronic states, 3 runs (92 to 96 atoms): 18 to 22 s each on one H200.", "ωB97M-V single point in our DFT code, with a search for lower electronic states, 2 runs (96 to 102 atoms): 46 to 55 s each on one H100.", "HSE06-D3(BJ) single point in our DFT code, with a search for lower electronic states (102 atoms): 20 s on one H100.", "search for a molecule's low forms with the learned potential OrbMol-v2, 4 runs (2 to 10 atoms): 9 to 22 s each on 8 vCPUs (AMD EPYC, Intel Xeon).", "r²SCAN+rVV10 relaxation of a molecule in our DFT code, with the learned potential OrbMol-v2 choosing the steps, 4 runs (2 to 10 atoms): 13 to 56 s each on 16 vCPUs (AMD EPYC, Intel Xeon).", "r²SCAN+rVV10 single point of a molecule in our DFT code, with a search for lower electronic states, 3 runs (2 to 8 atoms): 37 to 38 s each on 8 vCPUs (AMD EPYC).", "rev-vdW-DF2 single point of a molecule in our DFT code, with a search for lower electronic states, 3 runs (2 to 8 atoms): 21 to 27 s each on 8 vCPUs (AMD EPYC).", "RPBE single point of a molecule in our DFT code, with a search for lower electronic states, 3 runs (2 to 8 atoms): 9 to 14 s each on 8 vCPUs (AMD EPYC).", "HSE06-D3(BJ) single point of a molecule in our DFT code, with a search for lower electronic states (8 atoms): 15 s on one H200.", "ωB97M-V single point of a molecule in our DFT code, with a search for lower electronic states (8 atoms): 19 s on one H200.", "HSE06-D3(BJ) single point of a molecule in our DFT code, with a search for lower electronic states, 2 runs (2 to 4 atoms): 17 to 31 s each on 8 vCPUs (AMD EPYC).", "ωB97M-V single point of a molecule in our DFT code, with a search for lower electronic states, 2 runs (2 to 4 atoms): 60 to 78 s each on 8 vCPUs (AMD EPYC).", "ωB97M-V single point in our DFT code, with a search for lower electronic states, 2 runs (92 atoms): 45 to 48 s each on one H200.", "r²SCAN+rVV10 single point of a molecule in our DFT code, with a search for lower electronic states (10 atoms): 59 s on 16 vCPUs (Intel Xeon).", "rev-vdW-DF2 single point of a molecule in our DFT code, with a search for lower electronic states (10 atoms): 77 s on 16 vCPUs (Intel Xeon).", "RPBE single point of a molecule in our DFT code, with a search for lower electronic states (10 atoms): 26 s on 16 vCPUs (Intel Xeon).", "HSE06-D3(BJ) single point of a molecule in our DFT code, with a search for lower electronic states (10 atoms): 12 s on one H100.", "ωB97M-V single point of a molecule in our DFT code, with a search for lower electronic states (10 atoms): 22 s on one H100.", "r²SCAN+rVV10 single point of the bulk crystal in our DFT code, with a search for lower electronic states (8 atoms): 7 s on 16 vCPUs (AMD EPYC).", "rev-vdW-DF2 single point of the bulk crystal in our DFT code, with a search for lower electronic states (8 atoms): 5 s on 16 vCPUs (AMD EPYC).", "RPBE single point of the bulk crystal in our DFT code, with a search for lower electronic states (8 atoms): 5 s on 16 vCPUs (AMD EPYC).", "HSE06-D3(BJ) single point of the bulk crystal in our DFT code, with a search for lower electronic states (8 atoms): 97 s on 16 vCPUs (AMD EPYC).", "ωB97M-V single point of the bulk crystal in our DFT code, with a search for lower electronic states (8 atoms): 18 s on one H200."]}